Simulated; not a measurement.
{"material": "amorphous SiO₂/largely crystalline HfO₂ with an oxide layer of 50% Ce and 50% Sr", "family": "dipole layers between amorphous silica and largely crystalline hafnia", "design": {"dopant": "Sr", "codopant": "Ce", "share": 50}, "added_cations_1e14_per_cm2": {"Ce": 3.63, "Sr": 3.63}, "method": "Learned potentials made this structure. NEP89 quenched the two films, and PET-MAD relaxed them, and then, with every mass set to 25 u, melted the middle of the stack at 5000 K, held it at 3200 K for 4.5 ps, cooled it to 1400 K in 9 ps and then to 100 K, and relaxed it. r²SCAN at 500 eV (PAW, Γ point, dipole correction) then relaxed it for up to 12 steps, towards 0.12 eV/Å. Atoms tagged 0 stayed where the potentials put them, and those tagged 2 moved as one body. The undoped stacks' and crystalline oxides' values were calculated beforehand in the DFT code, with the same PAW files. A threshold shift is the vacuum step of a blank, which is the same stack with a layer of HfO₂, less this stack's.", "check_against_measurements": "This method missed its check: for six elements, differences between mean shifts were 0.32 V off, where 0.25 was allowed and predicting no change gives 0.44. That supports a large change's direction, and not its size. The other quantities are unchecked. No measured shift was compared for Ce. Measured with Sr alone, in other stacks: the most negative of five caps of unknown dose (Kirsch et al., Applied Physics Letters, 2008), whose shifts were 0.25 to 0.6 V in size (Sivasubramani et al., VLSI Symposium 2007).", "limits": "There is no silicon channel, gate metal or fixed charge, and the layer was put at the interface by hand. The potentials have no explicit long-range electrostatics. PET-MAD's energies favour large dipoles more than r²SCAN's do, so it probably exaggerates differences between layers. The slab's free faces can set its gap. The melt's height is fixed by an assumed volume for each oxide, which the added thickness mostly repeats.", "note": "This is one small glass. Its step scatters from glass to glass by 0.6 to 1.2 V, depending on the layer, so only the mean of many is a prediction. A state's shares are as the DFT code divides it among the atoms, and another division would give other shares.", "zero_of_the_shifts": "The blank only adds HfO₂ to HfO₂, which should shift nothing, yet its vacuum step lies 0.26 ± 0.05 V from that of the stack with no layer, for an unknown cause. So the zero of these shifts is unsure by about that much, and those from the blank were mostly more negative than the measured ones.", "threshold_shift_of_all_cells_V": {"mean": -0.709, "standard_error": 0.071, "cells": 123, "mean_from_the_stack_with_no_layer": -0.44}, "r2SCAN": {"vacuum_step_hafnia_less_silica_eV": -0.325, "slab_gap_eV": 1.085, "highest_filled_state_shares": {"O": 0.95, "Si": 0.03, "Hf": 0.0, "Ce": 0.0, "Sr": 0.02}, "lowest_empty_state_shares": {"O": 0.03, "Si": 0.0, "Hf": 0.0, "Ce": 0.96, "Sr": 0.0}, "threshold_shift_V": -1.259, "largest_force_left_eV_per_angstrom": 0.068, "dopants": {"Ce": {"effective_coordination_number": 5.68, "oxygen_bond_angstrom": 2.295, "share_of_its_oxygens_on_Si": 0.43, "share_of_its_oxygens_on_Hf": 0.65}, "Sr": {"effective_coordination_number": 5.25, "oxygen_bond_angstrom": 2.529, "share_of_its_oxygens_on_Si": 0.7, "share_of_its_oxygens_on_Hf": 0.3}}, "Si_O_Si_bridges": 41, "oxygens_on_one_Si": 14, "O_O_bonds": 0}, "structure_from_the_learned_potentials": {"cell_angstrom": [10.5, 10.5, 29.0], "elements": "O O Si O O O O Si O O O Si O O O Si O Si Si O O O O O O O Si O Si Si O O O Si O O Si O Si O Si O O O O Si O O Si O Si O O O O Si O O Si O O Si Si O O Si Si O Si Si O O O Hf O Hf O Hf Hf Hf Hf Hf O O O O O Hf O O O O O O O Hf O Hf O Hf O Hf O O Hf O Hf O Hf O O O Hf O O O O Hf O O O O O Hf O Hf Hf O O O Hf O Hf O O O O Hf O Hf O O O O O Ce O O O O Sr Ce Sr O Ce O O O Ce O Sr O O Sr", "tags": "01110110011110011111010011011001010100000110011000001100011110110000110111122212122222121112121122212221112212111122212212121121121111112222212111111111111111111111", "positions_angstrom": [[8.967, 6.445, 8.121], [7.851, 3.599, 16.473], [0.308, 5.07, 13.992], [5.194, 6.567, 9.732], [9.405, 0.626, 8.007], [2.089, 7.236, 18.114], [9.2, 4.902, 10.235], [9.169, 3.607, 6.252], [5.308, 5.463, 5.293], [1.472, 3.947, 14.208], [2.522, 2.048, 18.614], [6.282, 2.665, 11.764], [4.986, 8.862, 10.764], [7.286, 8.563, 7.884], [1.901, 3.538, 7.534], [1.552, 1.817, 10.848], [7.982, 2.794, 11.6], [2.021, 4.296, 8.943], [9.798, 10.49, 9.462], [2.797, 9.567, 9.648], [4.008, 9.13, 7.373], [3.566, 4.742, 9.088], [6.119, 5.39, 7.726], [0.86, 5.498, 8.794], [5.446, 3.057, 10.358], [7.958, 1.111, 17.818], [3.455, 10.267, 8.369], [6.468, 5.85, 14.58], [3.276, 8.708, 10.976], [6.698, 5.622, 6.174], [3.082, 10.198, 5.211], [0.706, 0.723, 9.94], [2.336, 0.606, 7.545], [9.226, 3.37, 15.674], [7.866, 4.524, 5.827], [0.899, 1.775, 12.35], [9.377, 0.523, 6.38], [7.292, 7.122, 5.818], [1.704, 3.716, 5.931], [3.676, 7.601, 5.078], [1.979, 0.696, 5.95], [3.037, 9.422, 12.405], [8.822, 0.234, 10.711], [3.804, 6.419, 7.258], [4.608, 0.813, 8.892], [6.975, 6.242, 13.131], [10.01, 8.914, 12.963], [8.884, 2.026, 5.927], [8.414, 7.812, 8.795], [9.402, 3.874, 7.837], [4.685, 5.792, 8.449], [0.396, 0.261, 5.802], [3.17, 1.585, 10.915], [9.678, 4.926, 15.218], [2.661, 4.949, 5.368], [9.754, 5.168, 8.742], [0.123, 4.007, 5.569], [9.58, 6.648, 17.874], [8.668, 4.306, 11.662], [5.922, 7.181, 12.298], [7.541, 7.619, 10.195], [7.172, 8.71, 6.25], [8.756, 8.443, 13.9], [5.789, 1.035, 11.46], [8.358, 9.813, 5.881], [4.127, 9.036, 5.757], [3.829, 6.07, 5.675], [2.122, 2.226, 5.374], [5.966, 7.571, 10.7], [4.683, 1.586, 10.313], [5.762, 9.239, 5.584], [9.698, 8.8, 9.192], [2.601, 0.835, 14.927], [1.055, 1.965, 14.566], [3.904, 4.491, 20.182], [3.893, 9.429, 22.388], [0.391, 5.548, 23.868], [2.14, 1.593, 23.491], [4.073, 7.383, 17.352], [7.388, 4.185, 22.398], [7.307, 3.015, 18.578], [2.141, 6.845, 23.496], [9.131, 5.595, 21.916], [7.393, 7.993, 23.922], [9.129, 0.344, 21.904], [0.391, 7.991, 23.918], [0.404, 6.918, 20.06], [0.39, 4.182, 22.393], [5.751, 0.222, 15.595], [3.846, 10.182, 20.236], [0.09, 2.738, 16.455], [5.644, 8.315, 22.107], [0.885, 6.529, 13.788], [2.14, 5.594, 21.912], [9.18, 9.404, 18.154], [0.365, 8.288, 18.554], [7.388, 2.74, 23.92], [7.39, 9.431, 22.388], [9.137, 3.069, 22.104], [0.618, 3.179, 18.525], [9.14, 8.315, 22.104], [0.39, 9.43, 22.389], [7.385, 0.298, 23.862], [9.208, 3.983, 18.571], [8.946, 0.297, 19.673], [0.33, 9.588, 20.244], [9.136, 1.594, 23.49], [5.639, 3.068, 22.106], [1.974, 0.409, 19.702], [5.642, 5.597, 21.914], [4.021, 5.545, 16.741], [4.009, 2.706, 16.356], [5.847, 5.796, 19.859], [9.945, 4.648, 12.592], [3.892, 0.295, 23.861], [2.142, 3.065, 22.101], [0.391, 2.738, 23.913], [3.998, 3.705, 18.045], [5.638, 0.345, 21.902], [3.891, 7.99, 23.918], [5.32, 2.153, 18.733], [2.141, 8.315, 22.104], [6.248, 7.567, 16.976], [5.642, 6.844, 23.5], [7.512, 6.75, 19.477], [5.742, 0.437, 19.809], [5.639, 1.591, 23.491], [2.577, 7.293, 10.922], [5.957, 4.617, 18.191], [0.383, 0.298, 23.86], [9.214, 5.676, 19.749], [7.315, 9.66, 20.271], [2.232, 5.88, 19.732], [5.469, 9.933, 18.056], [4.238, 6.94, 19.384], [7.48, 1.704, 20.133], [7.388, 5.548, 23.878], [9.14, 6.845, 23.5], [3.888, 2.737, 23.92], [3.891, 4.182, 22.395], [2.138, 0.342, 21.908], [0.561, 4.393, 20.247], [3.891, 5.547, 23.87], [8.732, 8.131, 15.5], [7.386, 4.342, 20.316], [7.311, 9.824, 16.752], [7.698, 9.696, 13.724], [0.124, 1.557, 19.571], [9.268, 2.52, 14.295], [7.314, 5.087, 12.047], [1.672, 8.918, 14.355], [7.799, 6.23, 16.616], [5.219, 9.97, 13.297], [5.696, 3.086, 13.144], [9.21, 0.666, 12.805], [10.457, 0.318, 14.5], [2.086, 4.55, 18.213], [1.474, 3.31, 10.126], [3.884, 0.469, 16.697], [3.586, 8.804, 16.019], [0.341, 7.059, 11.458], [8.376, 7.049, 13.159], [1.744, 9.861, 18.065], [4.326, 4.346, 14.615]]}, "structure_after_r2SCAN": {"cell_angstrom": [10.5, 10.5, 29.0], "elements": "O O Si O O O O Si O O O Si O O O Si O Si Si O O O O O O O Si O Si Si O O O Si O O Si O Si O Si O O O O Si O O Si O Si O O O O Si O O Si O O Si Si O O Si Si O Si Si O O O Hf O Hf O Hf Hf Hf Hf Hf O O O O O Hf O O O O O O O Hf O Hf O Hf O Hf O O Hf O Hf O Hf O O O Hf O O O O Hf O O O O O Hf O Hf Hf O O O Hf O Hf O O O O Hf O Hf O O O O O Ce O O O O Sr Ce Sr O Ce O O O Ce O Sr O O Sr", "tags": "01110110011110011111010011011001010100000110011000001100011110110000110111122212122222121112121122212221112212111122212212121121121111112222212111111111111111111111", "positions_angstrom": [[8.967, 6.445, 8.121], [8.002, 3.733, 16.239], [0.478, 5.198, 13.826], [5.22, 6.536, 9.742], [9.405, 0.626, 8.007], [2.419, 7.583, 17.747], [9.19, 4.894, 10.199], [9.169, 3.607, 6.252], [5.308, 5.463, 5.293], [1.641, 4.078, 14.026], [2.814, 2.403, 18.284], [6.326, 2.691, 11.702], [5.024, 8.872, 10.706], [7.286, 8.563, 7.884], [1.901, 3.538, 7.534], [1.583, 1.824, 10.786], [8.032, 2.825, 11.555], [2.023, 4.307, 8.931], [9.783, 10.491, 9.454], [2.787, 9.565, 9.638], [4.008, 9.13, 7.373], [3.57, 4.74, 9.084], [6.119, 5.39, 7.726], [0.86, 5.498, 8.794], [5.508, 3.045, 10.278], [8.172, 1.356, 17.591], [3.455, 10.267, 8.369], [6.74, 5.991, 14.536], [3.325, 8.7, 10.938], [6.698, 5.622, 6.174], [3.082, 10.198, 5.211], [0.693, 0.708, 9.955], [2.336, 0.606, 7.545], [9.378, 3.525, 15.466], [7.866, 4.524, 5.827], [0.948, 1.839, 12.286], [9.377, 0.523, 6.38], [7.292, 7.122, 5.818], [1.704, 3.716, 5.931], [3.676, 7.601, 5.078], [1.979, 0.696, 5.95], [3.074, 9.416, 12.352], [8.767, 0.259, 10.655], [3.804, 6.419, 7.258], [4.608, 0.813, 8.892], [7.147, 6.352, 13.06], [10.175, 9.075, 12.781], [8.884, 2.026, 5.927], [8.414, 7.812, 8.795], [9.402, 3.874, 7.837], [4.685, 5.792, 8.449], [0.396, 0.261, 5.802], [3.193, 1.608, 10.874], [9.858, 5.076, 15.051], [2.661, 4.949, 5.368], [9.754, 5.168, 8.742], [0.123, 4.007, 5.569], [9.983, 6.981, 17.576], [8.747, 4.327, 11.65], [5.977, 7.204, 12.28], [7.555, 7.622, 10.184], [7.172, 8.71, 6.25], [8.951, 8.556, 13.717], [5.798, 1.064, 11.479], [8.358, 9.813, 5.881], [4.127, 9.036, 5.757], [3.829, 6.07, 5.675], [2.122, 2.226, 5.374], [5.986, 7.574, 10.673], [4.718, 1.592, 10.302], [5.762, 9.239, 5.584], [9.706, 8.8, 9.183], [2.77, 1.012, 14.728], [1.209, 2.086, 14.415], [4.23, 4.845, 19.818], [4.215, 9.783, 22.035], [0.714, 5.902, 23.515], [2.462, 1.946, 23.138], [4.414, 7.719, 16.98], [7.711, 4.539, 22.045], [7.568, 3.323, 18.298], [2.464, 7.198, 23.143], [9.453, 5.949, 21.563], [7.715, 8.347, 23.57], [9.451, 0.698, 21.552], [0.713, 8.344, 23.565], [0.758, 7.278, 19.745], [0.713, 4.536, 22.04], [6.046, 0.556, 15.327], [4.161, 10.547, 19.876], [0.252, 2.9, 16.224], [5.966, 8.668, 21.754], [1.028, 6.663, 13.613], [2.462, 5.948, 21.559], [9.541, 9.744, 17.79], [0.712, 8.636, 18.227], [7.71, 3.094, 23.567], [7.712, 9.785, 22.035], [9.46, 3.422, 21.751], [0.898, 3.52, 18.202], [9.462, 8.668, 21.751], [0.712, 9.784, 22.036], [7.707, 0.652, 23.509], [9.485, 4.384, 18.17], [9.264, 0.626, 19.344], [0.665, 9.943, 19.888], [9.459, 1.948, 23.137], [5.961, 3.422, 21.753], [2.288, 0.765, 19.367], [5.964, 5.951, 21.561], [4.311, 5.873, 16.42], [4.214, 3.029, 16.018], [6.122, 6.104, 19.515], [10.085, 4.739, 12.466], [4.214, 0.649, 23.508], [2.464, 3.419, 21.748], [0.713, 3.092, 23.56], [4.275, 4.035, 17.695], [5.96, 0.699, 21.549], [4.213, 8.343, 23.565], [5.606, 2.446, 18.366], [2.463, 8.669, 21.751], [6.546, 7.915, 16.6], [5.964, 7.198, 23.148], [7.803, 6.979, 18.88], [6.068, 0.742, 19.455], [5.961, 1.945, 23.138], [2.692, 7.259, 10.848], [6.236, 4.922, 17.865], [0.705, 0.651, 23.508], [9.57, 6.015, 19.415], [7.643, 9.964, 19.904], [2.559, 6.24, 19.37], [5.722, 10.187, 17.732], [4.563, 7.291, 19.031], [7.789, 2.038, 19.853], [7.71, 5.902, 23.525], [9.462, 7.199, 23.147], [4.21, 3.091, 23.567], [4.213, 4.535, 22.042], [2.46, 0.696, 21.555], [0.837, 4.742, 19.892], [4.213, 5.901, 23.517], [9.076, 8.242, 15.293], [7.708, 4.704, 19.976], [7.607, 10.074, 16.462], [7.85, 9.775, 13.633], [0.424, 1.907, 19.242], [9.364, 2.684, 14.087], [7.432, 5.146, 12.039], [1.754, 9.04, 14.343], [8.096, 6.462, 16.48], [5.27, 9.854, 13.304], [5.743, 3.228, 13.034], [9.311, 0.788, 12.712], [10.544, 0.466, 14.455], [2.366, 4.891, 17.872], [1.469, 3.309, 10.088], [4.201, 0.818, 16.408], [3.961, 9.054, 15.564], [0.429, 7.172, 11.308], [8.518, 7.203, 12.94], [2.111, 10.21, 17.708], [4.377, 4.669, 14.278]]}, "run_times": ["melt and quench of 2 cells with the learned potential PET-MAD, 64 runs (164 atoms): 2,319 to 6,924 s each on 4 vCPUs (AMD EPYC, Intel Xeon).", "r²SCAN relaxation, 128 runs (164 atoms): 512 to 8,379 s each on 16 vCPUs (AMD EPYC, Intel Xeon).", "HSE06 single point, 4 runs (164 atoms): 915 to 1,430 s each on 16 vCPUs (Intel Xeon)."]}